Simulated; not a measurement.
{"formula": "LiNbO3", "space_group": "R3c", "property": "relaxed structure and ground state", "method": {"name": "PBE0", "program": "dft", "in_general": "The crystal is relaxed with density functional theory in a plane-wave PAW code, using PBE0, a hybrid functional with a quarter of exact exchange, with spin. DFT starts from a learned potential's guess (PET-MAD or PET-OMat) where that lies near the starting structure, and from the starting structure too where the guess goes far. A few collinear magnetic orders are tried wherever a moment survives, and the relaxation keeps the starting symmetry unless such an order lowers it. All this is at 0 K, for perfectly ordered crystals, without zero-point energy, spin–orbit coupling, a Hubbard U or long-range dispersion forces. Here r²SCAN relaxes each crystal first and searches its magnetic orders. PBE0 then relaxes it again on a coarser k-mesh, and its energy is corrected to the usual mesh by the change that r²SCAN shows between the two. In HSE06, where we tested it, that leaves an error of about 2 meV per atom in an insulator, and up to 20 in a metal. Where both functionals give a crystal no moments and a gap of over 0.15 eV, and r²SCAN shows that the coarser mesh displaces its structure, that is corrected in the same way."}, "values": {"volume_Å3_per_atom": 10.52, "density_g_per_cm3": 4.67, "formation_energy_eV_per_atom": -2.679, "band_gap_eV": 5.9, "least_direct_gap_eV": 5.95, "magnetic_order": "none"}, "structure": {"cell": {"a": 5.132, "c": 13.843}, "sites": [["Li", "6a", 0, 0, 0], ["Nb", "6a", 0, 0, 0.2186], ["O", "18b", 0.0476, 0.3427, 0.2815]], "relaxed_in": "PBE0", "starting_structure": "a measured one from the Crystallography Open Database", "before_relaxation": {"space_group": "R3c", "cell": {"a": 5.151, "c": 13.865}, "sites": [["Li", "6a", 0, 0, 0], ["Nb", "6a", 0, 0, 0.2171], ["O", "18b", 0.0478, 0.3428, 0.2812]]}}, "measured": ["Measured at 300 K: a = 5.151 Å and c = 13.865 Å (Boysen and Altorfer, Acta Crystallographica B, 1994; COD 2101175). The relaxed volume is 0.9% smaller. In the measured cell, the relaxed fractional coordinates put every atom within 0.02 Å of its measured place."], "notes_on_the_results": {"notes": ["Relaxed LiNbO₃: space group R3c, 10 atoms in the primitive cell, 10.52 Å³ per atom, 4.67 g/cm³", "Neighbours: Li has 6 O (3 at 2.06 and 3 at 2.24 Å) [LiO₆ octahedron, angles 75 to 109°]. Nb has 6 O (3 at 1.87 and 3 at 2.13 Å) [NbO₆ octahedron, uneven bonds, angles 80 to 100°]. O has 2 Nb at 1.87 and 2.13 Å and 2 Li at 2.06 and 2.24 Å. The shortest Li–Nb distance is 3.03 Å, Li–Li 3.76 Å and Nb–Nb 3.76 Å.", "Formation energy: −2.679 eV per atom, from bcc Li (space group Im-3m), bcc Nb (space group Im-3m) and O₂ molecules.", "Magnetism: no moments.", "r²SCAN had relaxed the crystal to 10.58 Å³ per atom.", "Band gap (PBE0): 5.90 eV, indirect, from a point near k = (0, 0, 0.43) to a point near k = (0.23, 0.38, 1). The least direct gap is 5.95 eV, at Γ. On this structure r²SCAN's gap is 4.10 eV, and its least direct gap is 4.15 eV. Here k is in the reciprocal axes of the conventional cell."]}, "run_times": {"this_calculation": ["r²SCAN single point, 4 runs (10 atoms): from 2 s (3×3×3 k-mesh) to 10 s (108 k-points, spin-polarised) on 4 vCPUs (AMD EPYC), summing to 22 s.", "r²SCAN relaxation (10 atoms, 108 k-points, 8 steps): 14 s on 4 vCPUs (AMD EPYC).", "PBE0 relaxation (10 atoms, 3×3×3 k-mesh, 8 steps): 84 s on 16 vCPUs (Intel Xeon).", "r²SCAN single point with band energies, 2 runs (10 atoms, 108 k-points): 5 s (bands at 29 k-points) and 9 s (bands at 66 k-points) on 4 vCPUs (AMD EPYC).", "PBE0 single point with band energies (10 atoms, 4×4×4 k-mesh, bands at 4 k-points): 14 s on 16 vCPUs (AMD EPYC).", "Together these used 29 vCPU-minutes."]}}